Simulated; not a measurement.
{"formula": "Mn3FeO8", "space_group": "P6_3mc", "property": "magnetic ordering temperature, exchange couplings and magnons", "method": {"name": "r²SCAN linear response, with a classical Monte Carlo", "program": "The DFT code and UppASD 6.0.2"}, "notes": ["These values belong to the calculated collinear order, which may well not be the real one, and another order would have others.", "The spins are turned slightly, with all the electrons free to relax, and the energy is mapped on E = −Σ J e·e over pairs of unit vectors, so a positive J favours parallel spins.", "The response leaves out the U with which the crystal was relaxed.", "The model leaves out anisotropy, which can hold a collinear order against a small gain.", "The Curie–Weiss temperature is much rougher than an ordering temperature, and can have the wrong sign where couplings compete.", "A coupling's neighbours are the number of such pairs that an atom of its first site has, on average.", "An element's sites are numbered as they come in the structure.", "The remaining notes are on the crystal's structure and ground state.", "In our tests on oxides, the gap in r²SCAN with a U missed measured ones by 0.5 eV on average, and was about as often too wide as too narrow.", "r²SCAN+U can choose the wrong magnetic order, or give one to a crystal that really has none."], "caution": "Some of these results are doubtful; see the notes after them.", "values": {"curie_temperature_K": null, "mean_field_temperature_K": null, "curie_weiss_temperature_K": -227, "model_keeps_the_order": false, "magnon_bandwidth_meV": null, "mean_spins_with_what_they_induce_μB": {"Mn": 2.96, "Fe": 3.88}, "chief_couplings": [{"pair": "Mn–Mn", "distance_Å": 2.82, "neighbours": 1, "spins": "parallel", "J_meV": 10.2}, {"pair": "Mn–Mn", "distance_Å": 2.82, "neighbours": 1, "spins": "parallel", "J_meV": 2.3}, {"pair": "Mn–Mn", "distance_Å": 2.86, "neighbours": 1, "spins": "parallel", "J_meV": 1.3}, {"pair": "Mn–Mn", "distance_Å": 2.86, "neighbours": 1, "spins": "parallel", "J_meV": -0.7}, {"pair": "Mn–Mn", "distance_Å": 5.68, "neighbours": 2, "spins": "parallel", "J_meV": -1.5}, {"pair": "Mn–Mn", "distance_Å": 5.68, "neighbours": 2, "spins": "parallel", "J_meV": -1.0}, {"pair": "Mn–Mn", "distance_Å": 5.68, "neighbours": 2, "spins": "parallel", "J_meV": -0.2}, {"pair": "Mn–Fe", "distance_Å": 2.96, "neighbours": 0.5, "spins": "opposed", "J_meV": -20.2}, {"pair": "Mn–Fe", "distance_Å": 2.96, "neighbours": 0.5, "spins": "parallel", "J_meV": -6.7}, {"pair": "Mn–Fe", "distance_Å": 3.45, "neighbours": 2, "spins": "half opposed", "J_meV": -13.8}, {"pair": "Mn–Fe", "distance_Å": 5.28, "neighbours": 0.5, "spins": "opposed", "J_meV": -1.8}, {"pair": "Mn–Fe", "distance_Å": 5.28, "neighbours": 0.5, "spins": "parallel", "J_meV": -0.6}, {"pair": "Mn–Fe", "distance_Å": 5.3, "neighbours": 0.5, "spins": "parallel", "J_meV": 1.3}, {"pair": "Mn–Fe", "distance_Å": 5.3, "neighbours": 0.5, "spins": "opposed", "J_meV": 0.9}]}, "structure": {"cell": {"a": 5.677, "c": 8.851}, "sites": [["Mn", "6c", 0.1678, 0.8322, 0], ["Fe", "2b", "1/3", "2/3", 0.2792], ["O", "2a", 0, 0, 0.1044], ["O", "2b", "1/3", "2/3", 0.8909], ["O", "6c", 0.1659, 0.8341, 0.3898], ["O", "6c", 0.4801, 0.5199, 0.1245]], "relaxed_in": "r²SCAN+U (U = 1.7 eV on Mn and 2.5 eV on Fe)", "starting_structure": "a calculated one from the Alexandria database"}, "ground_state": {"method": "r²SCAN+U", "program": "dft", "energy_above_hull_meV_per_atom": 95, "magnetic_order": "ferrimagnetic", "kind_of_order_is_decided_in_this_method": false}, "notes_on_the_results": {"notes": ["In this calculation it is an insulator. The moments on O1 (0.12 μB), O3 (0.22 μB) and O4 (0.10 μB) count as induced, and not as spins. Induced moments are by Hirshfeld's partitioning.", "All of one atom's couplings add up to: Mn +12.3, Fe +27.8 meV. In such a sum each counts as positive where it favours this order. The model fades them out between 7 and 14 Å, and each sum is of the faded ones, though the chief couplings are given whole. Pairs that the crystal's symmetry relates have different couplings in this order, which no Heisenberg model on a rigid lattice would give. One cause may be that the order strains the cell, so that the pairs' lengths differ from those listed by up to 0.03 Å. The couplings are therefore averaged, and then add up to: Mn +4.93, Fe +5.54 meV. In the model, parallel spins lie 29 meV per spin above this order, with the structure held.", "Cooled in UppASD, the model ends in another collinear order, 32 meV per spin below this order. That gain is 92.7% of the cooled state's energy. In that state the Mn–Fe pairs at 2.96 Å that are parallel in this order have a mean cosine of −1.00, and the Mn–Fe pairs at 3.45 Å that are parallel in this order have a mean cosine of −1.00. That is for the averaged couplings. With those that were calculated, a small turn lowers this order's energy markedly, so a canted state or another order may lie lower.", "In a classical Monte Carlo (UppASD) the cooled state orders at 191 K, against 301 K in mean field. Since that state isn't the collinear order that was calculated, neither of its temperatures is given as a value. Couplings from small turns may not hold so far from the calculated order, so they suggest only that turning some spins would lower it. In a ferrimagnet the Curie–Weiss temperature describes only the susceptibility far above the transition, and says little about the transition itself.", "The response is on a k-mesh of 144 points, with a smearing of 0.05 eV.", "With the same couplings, quantum spins that all had one S would have mean-field and Curie–Weiss temperatures (S + 1)/S times as large as these classical ones. But the model's moments differ in size, and if the real spins do too, no such factor holds.", "For Cr, Mn, Fe and Ni, r²SCAN's couplings are usually too strong (judging by Alaei et al., arXiv:2504.15764). Classical spins order too low, which partly hides that in the temperature.", "The remaining notes are on the crystal's structure and ground state.", "The magnetic order is undecided, since the lowest states are too close to rank with confidence.", "In its magnetic order, a distortion shifts atoms by up to 0.08 Å, which is averaged out in the structure that is given."]}, "run_times": {"this_property": ["r²SCAN single point (24 atoms, 75 k-points, spin-polarised, light settings): 23 s on 4 vCPUs (AMD EPYC).", "r²SCAN single point with exchange couplings (24 atoms, 144 k-points, spin-polarised): 10 min on 16 vCPUs (Intel Xeon).", "UppASD, classical Heisenberg Monte Carlo temperature scan with the model's ground state (8 spins and 1,469 couplings per cell, supercells of some thousands of spins): 4.5 min on 2 vCPUs (AMD EPYC).", "Together these used 2.9 vCPU-hours."]}}